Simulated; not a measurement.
{"formula": "SrGaTaO5", "space_group": "C2/c", "property": "point defect", "of": {"defect": "Pm on Sr's site"}, "method": {"name": "r²SCAN supercell at one k-point, searched from several starting structures in PBEsol, corrected for its size, and set against HSE06's band edges, with the 4f electrons of Pm held in the core, as many as Pm³⁺ has", "program": "VASP 6.6.1, with our DFT code for the band edges and the permittivity, and pydefect 0.10.1 for the correction", "known_error": "This sort of defect wasn't checked systematically, but donors' levels deeper than 0.1 eV were 0.4 eV from measured ones on average, and anion vacancies' 0.6 eV; any level at which the 4f shell of Pm gains or loses an electron is missing, and so is any charge that needs one; formation energies were 0.5 eV off for Schottky and Frenkel pairs, nearly all in halides, and a like calculation of neutral oxygen vacancies was 0.8 eV off."}, "notes": ["Charges from +1 to −1 were calculated, in a supercell of 80 atoms whose images lie 10.5 Å apart. There, at one mean-value k-point, away from Γ, VASP relaxed ten defect structures with PBEsol, and then, with r²SCAN, the best at each charge that the defect held. A relaxation stops, often at its first step in the second functional, once it is predicted to gain under 4 meV more in the first or 8 meV in the second, and that gain is counted. One that runs out of steps may have up to 50 meV left. The size correction (after Kumagai and Oba) uses a static permittivity of 13 to 38 by axis.", "Only the nearest neighbours are listed, so longer bonds may be left out. In such a compound of Ta, HSE06's gap may be too wide as well as too narrow, and the levels' depths err with it. The edges' error also passes into the formation energies of charged states, and of those with a shallow or localised carrier.", "The remaining notes are on the crystal's structure and ground state.", "In a wide-gap oxide of Ti, V, Nb, Ta, Mo or W, the gap in r²SCAN is typically 0 to 15% below the measured edge of absorption, by our tests."], "caution": "Some of these results are doubtful; see the notes after them.", "structure": {"cell": {"a": 6.912, "b": 9.239, "c": 7.482, "beta": 113.98}, "sites": [["Sr", "4e", 0, 0.3301, 0.25], ["Ga", "4e", 0, 0.6864, 0.25], ["Ta", "4a", 0, 0, 0], ["O", "4e", 0, 0.062, 0.25], ["O", "8f", 0.0961, 0.2008, 0.5999], ["O", "8f", 0.2003, 0.4402, 0.9129]], "relaxed_in": "r²SCAN", "starting_structure": "a calculated one from the Alexandria database"}, "values": {"host_band_gap_eV": 5.22, "stable_charges": [1, 0], "further_charges_may_be_stable": true, "transition_levels": [{"charges": "+1/0", "above_valence_band_eV": 4.79, "below_conduction_band_eV": 0.43, "kind": "electron localised at the defect"}], "formation_energy_with_fermi_level_at_valence_band_top_eV": {"+1": -3.34, "0": 1.45}, "formation_energy_with_fermi_level_in_mid_gap_eV": -0.73, "growth_for_these_energies": {"favours_the_defect": "most", "chemical_potentials_from_elements_at_0_K_eV": {"Pm": -4.55, "Sr": -3.49}, "in_equilibrium_with": ["solid GaO from our own calculations", "solid PmTaO₄ (structure by analogy)"]}, "unpaired_electrons_outside_4f_shells": {"+1": 0, "0": 1}, "capture_of_a_carrier": {"charge_before": 0, "captures": "hole", "zero_phonon_line_eV": 4.79, "relaxation_energy_eV": 0.83, "mean_phonon_energy_meV": 87, "huang_rhys_factor": 9.6, "classical_barrier_to_nonradiative_capture_eV": 4.69, "emission_peak_if_radiative_eV": 3.96, "emission_width_at_300_K_eV": 0.66}}, "ground_state": {"method": "r²SCAN", "program": "our DFT code", "energy_above_hull_meV_per_atom": 0, "magnetic_order": "none"}, "notes_on_the_results": {"notes": ["Aligned by the mean electrostatic potential, HSE06's valence-band top lies 0.74 eV below r²SCAN's, and its conduction-band bottom 0.34 eV above r²SCAN's, whose gap is 4.14 eV with the supercell's settings. These values leave out spin–orbit coupling, which narrows the ground state's gap by 0.05 eV. Unless it is said below, a deep level stays put while those edges move, so its depth changes by that edge's shift.", "At the level (+1/0) the electron is localised on a single Ta (one with 6 O neighbours). Its energy is taken from the orbital that it fills, in the distorted cell with that orbital empty, since r²SCAN would spread it out, and moves with the conduction-band bottom from r²SCAN to HSE06. It isn't known whether the defect can turn negative, since no starting structure put a second electron into the first one's distortion.", "At a charge of +1, it has 7 O at 2.37 to 2.55 Å, where Sr had 7 O at 2.48 to 2.70 Å. At a charge of 0 the defect has the localised electron. 67% of its orbital is on one Ta, with 9% on another Ta nearby. The first Ta's 6 bonds to O, of 1.94 to 2.06 Å, lengthen by between 0.01 and 0.08 Å.", "At a charge of 0 the defect can capture a hole from the valence-band top, which frees 4.79 eV. The atoms then move, by 1.6 amu^½ Å in mass-weighted distance, and give 0.83 eV to phonons, so the emission peaks at 3.96 eV. Of that relaxation, 0.36 eV is the correction for the cell's size, mostly for the ions' polarisation beyond it. The motion and its forces are only those within the cell. By the forces that set off that motion, the phonons' mean energy is 87 meV, and so the Huang–Rhys factor is 9.6. That makes the band 0.63 eV wide at half its height in the cold, and 0.66 eV at 300 K. The two states' parabolas cross 4.7 eV up, which is the classical barrier to capture without light. Any error in HSE06's gap passes into these energies. Stiff modes rule the phonons' mean energy, so the Huang–Rhys factor is a lower bound. This isn't the light of a transition within Pm's own d or f shells, which wasn't calculated. The hole is taken from its band's edge, though by this method it first traps itself in this crystal, by 0.84 eV, which would lower the zero-phonon line by as much. In our tests in GaN, this method's emission peaks were 0.15 to 0.9 eV too low.", "The 4f electrons of Pm are held in the core, so any band edge, level or trapping that they would bring is left out. At a charge of −1 the extra electrons spread widely from each of the search's usual starting structures that settled in PBEsol, whose conduction band lies too low. So four distorted starting structures were relaxed again at a k-point where that band lies 0.18 eV higher. None gave a settled structure with those electrons localised in the gap. A DX centre isn't ruled out.", "O₂ is taken as no richer than at 1000 K and 1 bar, and all else is at 0 K. With the Fermi level less than 3.34 eV above the valence-band top its energy is below zero, so it would form until it had pushed the Fermi level back."]}, "run_times": {"this_property": ["Our DFT code, r²SCAN single point (16 atoms, 45 k-points): 3 s on 4 vCPUs (AMD EPYC 9R05).", "Our DFT code, HSE06 single point with band energies (16 atoms, 24 k-points, bands at 1 k-point): 41 s on 16 vCPUs (AMD EPYC).", "Our DFT code, r²SCAN single point with band energies (16 atoms, 100 k-points, bands at 4 k-points): 12 s on 4 vCPUs (Intel Xeon 6975P-C).", "Our DFT code, r²SCAN DFPT Γ-point phonons, permittivity and Born charges with their ground state (16 atoms, 45 k-points, further k-points of its own for the field's response): 27 s on 16 vCPUs (AMD EPYC).", "pydefect, finite-size charge corrections, 16 runs: 2 to 4 s each on 4 vCPUs (AMD EPYC), summing to 41 s.", "Its runs, timed or not, include those on the perfect crystal, and any on an element, but not those behind its hull of competing phases."]}}